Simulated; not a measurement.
{"series": "On bare bixbyite In₂O₃(111), one In atom takes one tfac after another", "what_changes": "their number", "about": "These values are gathered from the members' own records, and the series may have further members that aren't given here. A pair of members is compared in the methods that have both. The methods disagree on it if two put it in opposite orders, each by more than any stated margin, and it's otherwise too close to tell if one is within that margin. Signs are counted likewise. A percentage is null where the mean size is within the margin. Agreement between methods doesn't show that they're right.", "quantities": [{"quantity": "the energy to take up the last ligand from its acid, in eV", "methods_and_checks": ["A model of a step in thermal atomic layer etching. Materials and reagents are varied systematically, so this pair needn't be a known or workable etch. Each value is the energy of its equation's right side less the left, so a large positive one is a very unfavourable step. What isn't in square brackets is a gas. Each gas is the one written molecule, though some would condense or form dimers, as those of Al and Ga do strongly. Plane-wave PAW DFT, with no zero-point terms. Learned potentials proposed the structures, r²SCAN+rVV10 converged them, and any other method is a single point on those. RPBE has no dispersion term, so can put a state that dispersion binds, as it does a large adsorbed molecule, far too high. This sort missed our check against whether acetylacetone etches oxide powders continuously, a little or not at all, which tests only an order. Over 9 cases, the energy of an atom's whole removal from one flat face in r²SCAN+rVV10 put 7 of 20 like pairs (35%) in the measured order, where the mark was 75% and chance gives 50%. So these energies alone don't tell which oxides an acid etches. No other acid was tested. Split afterwards, 4 of 6 pairs of one valence were right, but only 3 of the other 14. The likely reason is that these energies lack the entropy of the gas that is used up, and so favour a metal that takes more ligands. With two or more ligands on the atom, one search alone can miss a far lower form. "], "members": [{"member": "1", "note": "[surface] + Htfac → [In with 1 tfac, 1 H]. tfac is trifluoroacetylacetonate. By a learned potential, the surface with 1 tfac on its In atom and 1 H on its O atoms is metastable by about 0.6 eV.", "r²SCAN+rVV10": -2.37, "HSE06-D3(BJ)": -2.21, "rev-vdW-DF2": -1.68, "RPBE": -0.15, "ωB97M-V": -2.53}, {"member": "2", "note": "[In with 1 tfac, 1 H] + Htfac → [In with 2 tfac, 2 H]. tfac is trifluoroacetylacetonate. By a learned potential, the surface with 2 tfac on its In atom and 2 H on its O atoms is metastable by about 0.9 eV.", "r²SCAN+rVV10": -1.46, "HSE06-D3(BJ)": -1.29, "rev-vdW-DF2": -0.99, "RPBE": 0.19, "ωB97M-V": -1.49}, {"member": "3", "note": "[In with 2 tfac, 2 H] + Htfac → [In with 3 tfac, 3 H]. With 3 tfac, the In atom has moved 2.0 Å from its site, and is already partly removed. tfac is trifluoroacetylacetonate. By a learned potential, the surface with 3 tfac on its In atom and 3 H on its O atoms is metastable by about 1.2 eV. Its own record lists a doubt.", "r²SCAN+rVV10": -1.39, "HSE06-D3(BJ)": -1.24, "rev-vdW-DF2": -1.09, "RPBE": 0.24, "ωB97M-V": -1.51}], "agreement": {"margin": 0.03, "all methods but RPBE": {"on_each_member's_sign": {"agree": 3, "disagree": 0}, "on_each_pair's_order": {"agree": 2, "disagree": 1}}, "all methods": {"on_each_member's_sign": {"agree": 1, "disagree": 2}, "on_each_pair's_order": {"agree": 2, "disagree": 1}}, "HSE06-D3(BJ) against r²SCAN+rVV10": {"on_each_member's_sign": {"agree": 3, "disagree": 0}, "on_each_pair's_order": {"agree": 3, "disagree": 0}, "mean_difference": 0.16, "mean_absolute_difference_as_percent_of_the_mean_size": 9.2, "mean_absolute_difference_in_changes_between_members_as_percent_of_their_mean_size": 2.0}, "rev-vdW-DF2 against r²SCAN+rVV10": {"on_each_member's_sign": {"agree": 3, "disagree": 0}, "on_each_pair's_order": {"agree": 2, "disagree": 1}, "mean_difference": 0.487, "mean_absolute_difference_as_percent_of_the_mean_size": 28.0, "mean_absolute_difference_in_changes_between_members_as_percent_of_their_mean_size": 39.8}, "ωB97M-V against r²SCAN+rVV10": {"on_each_member's_sign": {"agree": 3, "disagree": 0}, "on_each_pair's_order": {"agree": 2, "disagree": 0, "too_close_to_tell": 1}, "mean_difference": -0.103, "mean_absolute_difference_as_percent_of_the_mean_size": 5.9, "mean_absolute_difference_in_changes_between_members_as_percent_of_their_mean_size": 13.3}, "RPBE against r²SCAN+rVV10": {"on_each_member's_sign": {"agree": 1, "disagree": 2}, "on_each_pair's_order": {"agree": 3, "disagree": 0}, "mean_difference": 1.83, "mean_absolute_difference_as_percent_of_the_mean_size": 105.4, "mean_absolute_difference_in_changes_between_members_as_percent_of_their_mean_size": 60.2}}}]}